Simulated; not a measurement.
{"compound": "Ga(C9H15N2)(Me)2", "formula": "C11H21GaN2", "g_per_mol": 251.0, "ligands_with_charges_guessed_from_their_bond_lengths": {"C9H15N2": "CC(C)(C)NCc1ccc[n-]1, bound by 2 N in the start", "Me": "[CH3-], bound by 1 C in the start"}, "crystal": "This packing is hypothetical. The start is the measured structure of Al(C9H15N2)(Me)2 (at 150 K, Huang et al., 2011, doi:10.1039/c1dt10442j; COD 7016215), with its Al replaced by Ga. A real crystal of the compound, if there is one, may pack or join in another way, which would probably make it less volatile. As it's used here, it's in P2_1/c and is made of molecules, with 4 C11H21GaN2 in a primitive cell.", "method": "Plane-wave PAW DFT in VASP 6.6.1, at 520 eV, without spin–orbit coupling. rev-vdW-DF2 relaxed the crystal, with its cell and in its starting symmetry unless a mode at Γ proved clearly unstable, and the free molecule. r²SCAN-D4, r²SCAN+rVV10 and, in all but the dearest crystals, PBE0-D4 are single points on those structures. The compound is taken to stay this crystal and to evaporate whole: melting, other crystal forms, the loss of a ligand and decomposition weren't calculated, so a value doesn't show that it can be sublimed. Each molecule is in a cube that keeps it over 9 Å from its images, with a dipole correction. The crystal's k-mesh is 2×2×2 for its energies, in a primitive cell of 8.1×12.6×12.7 Å, and repeats over at least 10.5 Å for its relaxation. PBE0's exact exchange is cut off at 7 Å in both phases. No larger or smaller molecule was tried in the vapour. Its vibrations weren't calculated, so it has no vapour pressure, and the crystal's stability is untested.", "known_errors": ["In a check against measurements, rev-vdW-DF2 met our marks for enthalpies and temperatures, but missed our mark for changes between like compounds. They're mostly halides, carbonyls, cyclopentadienyls and β-diketonates, with no amide or alkoxide. Some vibrations, single points and gases' shapes were redone after its first scores.", "On 69 measured crystals the enthalpy's mean error was 13% in rev-vdW-DF2, 13% in r²SCAN-D4, 19% in r²SCAN+rVV10 and 11% in PBE0-D4, with biases of +8%, +3%, +17% and +3%. Part of that is the measurements', as two of one compound differ by 13% on average, in the 39 that have several. In rev-vdW-DF2 the change between 92 like pairs was off by 14 kJ/mol (81% of its mean size), with the right sign in 40 of the 53 changes of 10 kJ/mol or more.", "On 29, the kelvins at which a measured pressure is reached were off by 8%, 12%, 8% and 12%, in that order of methods, and the pressures by a mean 1.0, 1.6, 1.0 and 1.7 powers of ten. For the 16 metal-organics, hypothetical packings included, log10 of the calculated pressure over the measured one averaged +1.2, +1.9, +0.1 and +2.4, and 9 M(acac)3's entropies of sublimation were 12 to 20% too high, which r²SCAN+rVV10's high enthalpies offset.", "Hypothetical packings were off by 24% in 25 enthalpies and 15% in 6 temperatures, in rev-vdW-DF2. The worst temperature, ZrBr4's, was off by -44%.", "A second DFT program, our DFT code, repeated 44 early crystals' static energies on the same structures. It differed by a mean 1.5% in r²SCAN+rVV10, but was always lower in rev-vdW-DF2: by 4 to 7% for compounds with carbon, and by up to 18% for halides.", "In small crystals, 680 eV (six tested) or finer grids (five) moved the static energies by 0.6% at most. Another 3 Å on the least vacuum and the mesh's least repeat (eleven) moved them by up to 0.3%, or 2% in SbI3. A larger cell for the vibrations moved six crystals' entropies by up to 1.6%, and their lowest optical modes by up to 7%, but in 39 whose first cell had forces of over 0.04 eV/Å it moved the entropy by up to 6%, and in 17 of those a low mode by 10 to 58%. ", "For a random 30 early molecules of over 35 atoms, a longer search of the gas's shapes, from another seed, gained at most 0.6 kJ/mol (0.3% of the static energy). "], "spin": {"net_unpaired_electrons": "0", "about": "No other spin of the crystal's own molecule was calculated."}, "sublimation": [{"change": "Ga(C9H15N2)(Me)2, crystal → Ga(C9H15N2)(Me)2, gas", "static_energy_kJ_per_mol": {"rev-vdW-DF2": 115.6, "r²SCAN-D4": 111.5, "r²SCAN+rVV10": 119.7, "PBE0-D4": 112.9, "range": "8.2 kJ/mol, 7% of their mean size"}, "enthalpy_at_298_K_kJ_per_mol_guessed_as_2RT_less": {"rev-vdW-DF2": 110.7, "r²SCAN-D4": 106.6, "r²SCAN+rVV10": 114.7, "PBE0-D4": 107.9, "range": "8.1 kJ/mol, 7% of their mean size"}}], "parts_of_the_first_static_energy_kJ_per_mol": {"parting_the_rigid_molecules_in_rev-vdW-DF2": 126.4, "their_relaxing_in_the_gas_in_rev-vdW-DF2": -10.8, "the_D4_term_of_r²SCAN-D4": 58.8, "the_D4_term_of_PBE0-D4": 97.8}, "in_rev-vdW-DF2": {"mean_bonds_Å": {"relaxed_crystal": {"Ga–N": 2.044, "Ga–C": 1.977}, "gas": {"Ga–N": 2.062, "Ga–C": 1.974}}, "crystal": {"density_g_per_cm3": 1.315, "short_contacts_between_molecules_Å": {"C···H": 2.31, "N···H": 2.7, "H···H": 2.31, "Ga···C": 4.16}, "space_group": "P2_1/c", "hall_symbol": "-P 2ybc", "cell_Å_and_degrees": [8.073, 12.716, 13.584, 90.0, 114.649, 90.0], "fractional_sites": "Ga 0.3425 0.8881 0.2088; N 0.1304 0.8332 0.0845; N 0.1569 0.0094 0.2013; C 0.9062 0.7429 0.9530; C 0.8253 0.8272 0.9868; C 0.0934 0.7495 0.0146; C 0.9682 0.8801 0.0684; C 0.1997 0.0047 0.3957; C 0.0323 0.1542 0.2755; C 0.3682 0.1328 0.3310; C 0.9691 0.9648 0.1452; C 0.1874 0.0747 0.3012; C 0.3951 0.7931 0.3334; C 0.5311 0.9470 0.1673; H 0.8356 0.6849 0.8903; H 0.6807 0.8441 0.9592; H 0.2029 0.7009 0.0124; H 0.2059 0.0559 0.4627; H 0.3219 0.9548 0.4247; H 0.0790 0.9540 0.3744; H 0.0672 0.2091 0.3437; H 0.9035 0.1154 0.2640; H 0.0101 0.1989 0.2016; H 0.4826 0.0773 0.3500; H 0.3970 0.1823 0.4029; H 0.3620 0.1841 0.2642; H 0.9304 0.9320 0.2079; H 0.8701 0.0273 0.1031; H 0.2765 0.7841 0.3527; H 0.5124 0.8196 0.4064; H 0.4276 0.7148 0.3115; H 0.6046 0.8820 0.1493; H 0.6318 0.9943 0.2332; H 0.4715 0.9967 0.0944; H 0.1711 0.0612 0.1461"}, "gas": {"Ga(C9H15N2)(Me)2": {"search": "The learned potential OrbMol-v2 relaxed 16 shaken starts, with any groups turned, and no other isomer tried. DFT relaxed the shape that it has in the crystal's start, and the potential's lowest. They ended within 0.3 kJ/mol.", "ligand_atoms_at_bonding_distance": "Ga has 2 C and 2 N", "dipole_D": 5.38, "structure_Å": "Ga 0.442 -1.008 -0.449; N 1.015 0.701 -1.196; N -0.554 0.315 0.957; C 2.007 2.549 -2.023; C 0.917 2.961 -1.206; C 2.040 1.161 -1.986; C 0.333 1.799 -0.720; C -2.909 -0.491 1.132; C -1.902 0.898 2.972; C -1.085 -1.437 2.566; C -0.857 1.535 0.140; C -1.626 -0.167 1.901; C -0.909 -1.907 -1.572; C 1.893 -1.893 0.555; H 2.694 3.193 -2.565; H 0.596 3.981 -1.005; H 2.737 0.472 -2.457; H -3.633 -0.953 1.820; H -2.716 -1.197 0.313; H -3.380 0.411 0.715; H -2.633 0.518 3.701; H -2.316 1.819 2.537; H -0.982 1.155 3.522; H -0.933 -2.238 1.827; H -1.798 -1.799 3.322; H -0.124 -1.247 3.069; H -1.755 1.300 -0.458; H -1.091 2.406 0.772; H -1.676 -1.203 -1.926; H -1.404 -2.743 -1.055; H -0.405 -2.320 -2.460; H 2.708 -2.156 -0.137; H 1.560 -2.819 1.047; H 2.317 -1.223 1.319; H 0.261 0.559 1.539"}}}, "run_times": ["r²SCAN single point on a molecule, to choose its spin, in VASP (35 atoms): 51 s on 16 vCPUs (AMD EPYC).", "rev-vdW-DF2 relaxation of a crystal and its cell in VASP (140 atoms): 779 s on 16 vCPUs (AMD EPYC).", "single points on a crystal, up to r²SCAN+rVV10, in VASP (140 atoms): 995 s on 16 vCPUs (AMD EPYC).", "single points on a crystal, up to PBE0, in VASP (140 atoms): 4,955 s on 16 vCPUs (Intel Xeon).", "rev-vdW-DF2 single point on a molecule in its crystal's shape, in VASP (35 atoms): 142 s on 16 vCPUs (AMD EPYC).", "a search of a molecule's shapes, with the learned potential OrbMol-v2 (35 atoms): 55 s on 8 vCPUs (AMD EPYC).", "rev-vdW-DF2 relaxation of a molecule in VASP, 2 runs (35 atoms): 543 to 727 s each on 16 vCPUs (AMD EPYC).", "single points on a molecule, up to r²SCAN+rVV10, in VASP (35 atoms): 550 s on 16 vCPUs (AMD EPYC).", "single points on a molecule, up to PBE0, in VASP (35 atoms): 145 s on 16 vCPUs (AMD EPYC)."]}